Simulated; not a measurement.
{"formula": "K4CuV5O15Cl", "space_group": "P4", "property": "surface energy and band edges", "of": {"face": "(0 0 1)", "terminations": ["6 O, with 4 O at 0.12 Å beneath it as cut", "4 K, with Cl at 0.71 Å beneath it as cut"]}, "method": {"name": "r²SCAN on a slab", "program": "dft"}, "notes": ["The slab's two sides differ, so its energy and stress are their means, and any pair of numbers is in the order of the terminations.", "The slab is bare and stoichiometric. A learned potential (PET-OMat) chose its cut.", "The remaining notes are on the crystal's structure and ground state.", "r²SCAN can choose the wrong magnetic order, or give one to a crystal that really has none."], "caution": "Some of these results are doubtful; see the notes after them.", "structure": {"cell": {"a": 8.841, "c": 5.466}, "sites": [["K", "4d", 0.1533, 0.3149, 0], ["Cu", "1a", 0, 0, 0.4069], ["V", "1b", 0.5, 0.5, 0.4377], ["V", "4d", 0.138, 0.6303, 0.4703], ["O", "1b", 0.5, 0.5, 0.7268], ["O", "2c", 0, 0.5, 0.3507], ["O", "4d", 0.0929, 0.8028, 0.3686], ["O", "4d", 0.1396, 0.622, 0.7687], ["O", "4d", 0.3143, 0.5836, 0.3455], ["Cl", "1a", 0, 0, 0.8707]], "relaxed_in": "r²SCAN", "starting_structure": "a measured one from the Crystallography Open Database", "slab": {"atoms": 78, "thickness_A": 16.4, "surface_cell": {"a": 8.84, "b": 8.84, "gamma": 90.0}}}, "values": {"mean_surface_energy_J_per_m2": null, "ionisation_energy_eV": null, "electron_affinity_eV": null}, "ground_state": {"method": "r²SCAN", "program": "dft", "energy_above_hull_meV_per_atom": 0, "magnetic_order": "ferromagnetic", "kind_of_order_is_decided_in_this_method": false}, "notes_on_the_results": {"notes": ["Those differ slightly, which adds to the error of any difference between the runs, and can by itself fail a check.", "As cut, the slab seems to have an electric field inside, from a polar cut or from charge that passes between its sides, and it wasn't relaxed. Another termination of this face needn't have one. Such a field tilts a slab's levels, and makes its energy depend on its thickness. So its figures are unreliable, and none is given as a value.", "The cut breaks 25.6 K–O (2.84 to 3.35 Å) bonds per nm², besides 1.3 Cu–Cl (2.93 Å) contacts, for the two new faces together.", "The remaining notes are on the crystal's structure and ground state.", "The magnetic order is undecided, since the lowest states are too close to rank with confidence.", "The gap depends on the order: in r²SCAN and on the same k-points, another state, with opposed spins and no net moment, has a gap that is 0.20 eV wider.", "Without a U, the gap in r²SCAN of a compound with moments on an open d shell can be several times too narrow."], "on_the_method": {"known_error": "None applies, since it gives no value."}}, "run_times": {"this_property": ["The learned potential PET-OMat, first guess at the structure, which DFT may not use (26 atoms): 10 s on 4 vCPUs (Intel Xeon).", "The learned potential PET-OMat, screening and relaxations of candidate slabs, 5 runs: from 72 s (at most 96 atoms, 1 face) to 6.3 min (at most 96 atoms, 7 faces) on 16 vCPUs, summing to 16 min.", "r²SCAN single point, 17 runs (spin-polarised): from 16 s (26 atoms, 96 k-points) to 22 min (156 atoms, 8 k-points, cell with vacuum) on 16 vCPUs, summing to 2.0 h.", "r²SCAN single point (156 atoms, 28 k-points, spin-polarised, cell with vacuum): 27 min on 32 vCPUs (AMD EPYC).", "r²SCAN relaxation in a fixed cell, 4 runs (spin-polarised, cell with vacuum): from 3.2 min (52 atoms, 10 k-points, 9 steps) to 30 min (78 atoms, 35 k-points, 9 steps) on 16 vCPUs (Intel Xeon), summing to 45 min.", "r²SCAN single point, 2 runs (78 atoms, spin-polarised, cell with vacuum): 64 min (16 k-points) and 70 min (49 k-points) on 32 vCPUs (Intel Xeon).", "r²SCAN single point (78 atoms, 49 k-points, spin-polarised, cell with vacuum): 27 min on 16 vCPUs (AMD EPYC).", "r²SCAN single point, with its SCF unconverged (78 atoms, 16 k-points, spin-polarised, cell with vacuum): 28 min on 16 vCPUs (Intel Xeon).", "r²SCAN single point with band energies (26 atoms, 54 k-points, bands at 1 k-point, spin-polarised): 24 s on 16 vCPUs (Intel Xeon).", "r²SCAN single point with band energies (26 atoms, 16 k-points, bands at 1 k-point, spin-polarised): 29 s on 4 vCPUs (Intel Xeon).", "HSE06 single point (26 atoms, 16 k-points, spin-polarised): 48 s on 16 vCPUs (AMD EPYC).", "Together these used 149 vCPU-hours.", "These runs were for 5 cuts of its faces together."]}}